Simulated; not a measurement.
{"formula": "LaIrIn", "space_group": "P-62m", "property": "optical response and colour of a metal", "method": {"name": "r²SCAN", "program": "dft", "known_error": "In our tests on 21 metals, its reflectance near 633 nm missed the measured one by 4 percentage points in the median, but by 19 to 28 in copper, TiN and AuAl₂, and in an earlier test by 38 in VN."}, "notes": ["The spectrum is that of independent particles, without local fields or spin–orbit coupling. The free electrons' damping isn't calculated, but taken as 0.1 eV. The transitions between bands are smeared by 0.1 eV, and their lifetimes, which would smooth peaks and dips, are left out.", "A reflectance is a flat surface's at normal incidence, and the colour is that of its mirror reflection in daylight. They and ε are means over polarisations. The film is free-standing and has that mean ε, and the sunlight is AM1.5G. The sphere is far smaller than the wavelength, and a value for a range is a mean over photon energy. The dip is the lowest clear local minimum from 390 to 750 nm, and its place is only rough.", "r²SCAN misplaces the f levels of La, so the transitions from or to them are unreliable.", "The lowest plasmon is taken as the first energy at which ε₁ rises through zero with an ε₂ under 2, or under 5 if that zero is sharp. The strongest peak of energy loss can lie far higher. Over 8 eV ε₁ often grazes zero, so the plasmon can be many eV wide, and another zero could have counted. Its energy hasn't been tested against measurement."], "values": {"unscreened_plasma_energy_of_free_electrons_eV": 3.13, "least_unscreened_plasma_energy_over_polarisations_eV": 2.71, "polarisation_of_plasmon_and_onset": "along c", "lowest_plasmon_eV": 12.82, "interband_onset_eV": null, "reflectance_percent": {"450 nm": 54, "550 nm": 54, "633 nm": 44, "650 nm": 45}, "permittivity_at_633_nm": {"ε1": 5.2, "ε2": 15}, "dip_in_reflectance": {"wavelength_nm": 630, "reflectance_percent": 44}, "interband_ε2": {"0.5 eV": 74, "0.75 eV": 55, "1 eV": 33, "1.25 eV": 26, "1.5 eV": 21, "2 eV": 16, "3 eV": 14, "5 eV": 9.4}, "colour_CIELAB": {"L*": 77, "a*": -6, "b*": -2, "C*": 6}, "sunlight_absorbed_by_an_opaque_piece_percent": 43, "daylight_through_a_10_nm_film_percent": 22, "width_of_hyperbolic_range_eV": 0.0, "absorption_of_a_small_sphere_in_water_um2_per_um3": {"400 to 700 nm": 15, "700 to 1350 nm": 6.0}, "mean_interband_ε2_from_800_to_2500_nm": 39}, "structure": {"cell": {"a": 7.61, "c": 4.175}, "sites": [["La", "3f", 0.4141, 0, 0], ["Ir", "1a", 0, 0, 0], ["Ir", "2d", "1/3", "2/3", 0.5], ["In", "3g", 0.7554, 0, 0.5]], "relaxed_in": "r²SCAN", "starting_structure": "a calculated one from the Alexandria database"}, "ground_state": {"method": "r²SCAN", "program": "dft", "energy_above_hull_meV_per_atom": 0, "magnetic_order": "none"}, "notes_on_the_results": {"notes": ["The free electrons' plasma energy is 3.13 eV (2.7 across c and 3.8 along c). The plasmon is given for light polarised along c, where the crystal conducts best. That polarisation's ε₁ first rises through zero at 1.17 eV, but with an ε₂ of 17 that is too damped to count as a plasmon. The lowest zero that is sharp, or has little loss, is the plasmon at 12.82 eV.", "Up to 8 eV, the mean ε₂ of the transitions between bands has a local peak of 22 at 2.3 eV. For light polarised along c, the ε₂ of the transitions between bands is already over 1 at 0.3 eV, the lowest energy that is looked at, so no onset is given. A clear window, in which it stays under 1 just above the plasmon, is looked for only where the plasmon lies under 5 eV.", "Between 0.5 and 5 eV, a small sphere of it in water absorbs with its most prominent peak at 1.84 eV, where its cross-section for each volume is 12 μm² per μm³ and ε is −0.30 + 14i for the polarisation that absorbs most. By 5 eV that cross-section has risen further, to 57. The sphere's plasmon needs ε₁ near −3.5 and a small ε₂.", "From 1.18 eV to 1.84 eV, ε₁ is negative for one polarisation and positive for another, and that is the widest of several such stretches. But to count as hyperbolic it has to be larger in size than ε₂ in both, and no such range is 0.05 eV wide. Within that stretch it comes nearest at 1.45 eV, where ε is −8.0 + 24i across c and 6.7 + 20i along c."]}, "run_times": {"this_property": ["r²SCAN single point with independent-particle optics (9 atoms, 396 k-points, 174 bands, k·p interpolation between the k-points): 2.2 min on 4 vCPUs (AMD EPYC)."]}}